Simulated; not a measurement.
{"formula": "Dy2OS2", "space_group": "Pnma", "property": "orbital make-up of the electronic states", "method": {"name": "r²SCAN, with Löwdin's projections of the states", "program": "our DFT code", "known_error": "In our tests on 61 crystals, our DFT code and VASP agreed within 0.05 eV on a centre and 1 point on a share nine times in ten, but another choice of orbitals often changes a share by 10 to 60% of itself, and typically moves a centre by 0.1 eV, or by 0.3 for an early metal's d and 0.7 for a metal's p."}, "notes": ["Our DFT code projects the states on free atoms' orbitals, made orthogonal by Löwdin's method, and our own script averages over energy, so counts and shares are approximate.", "A shell's centre is the mean energy of the middle 80% of its filled states, over all its element's atoms, and its marks are the means around their 10% and 90% points. Its count includes its share of the bonds, so a formally empty shell has one too.", "What a shell has below the lowest energy that is counted, as in the 2s bands of N, O and F, is left out, so its count can be short.", "Energies are from the valence-band top, and states are counted down to −12 eV. A shell may have gaps between its marks, so its centre is a mean and needn't be a level. Weight in a distant band can pull a mark far out, and the centre too.", "The shares of the highest filled and the lowest empty state are means over any states that are degenerate with them. Those within 0.3 eV can differ, since a flatter band nearby can outweigh that state.", "The rest of the states lies in shells that aren't named, such as most elements' outer s, or in no orbital, as between the atoms. Most metals' empty p shells aren't projected on, so their neighbours' counts and shares take in part of that weight.", "The d shell of Dy is wide enough to take in part of the neighbours' states, so its weight in the filled states can be too high.", "The remaining notes are on the crystal's structure and ground state.", "Dy is calculated as trivalent, with its 4f electrons held in the core, so their moment and levels are left out. Its PAW file is pslibrary's, regenerated with an added f projector that was set by agreement with VASP.", "The gap in r²SCAN is usually too narrow, but the 4f levels that are left out, above all Pr's and Tb's, can really lie inside a wide gap, and make the real one narrower still."], "values": {"filled_shells": {"Dy 5d": {"electrons_per_atom": 1.6, "centre_eV": -3.21, "lower_mark_eV": -9.6, "upper_mark_eV": -1.1}, "O 2p": {"electrons_per_atom": 4.9, "centre_eV": -3.02, "lower_mark_eV": -4.1, "upper_mark_eV": -1.3}, "S 3p": {"electrons_per_atom": 4.8, "centre_eV": -1.74, "lower_mark_eV": -3.3, "upper_mark_eV": -0.6}}, "shares_within_0.3_eV_of_the_valence_band_top_percent": {"S 3p": 83, "O 2p": 9, "Dy 5d": 5, "the rest": 2}, "shares_within_0.3_eV_of_the_conduction_band_bottom_percent": {"Dy 5d": 79, "S 3p": 10, "O 2p": 2, "the rest": 10}, "shares_of_the_highest_filled_state_percent": {"S 3p": 83, "O 2p": 13, "Dy 5d": 1, "the rest": 3}, "shares_of_the_lowest_empty_state_percent": {"Dy 5d": 80, "S 3p": 7, "O 2p": 1, "the rest": 11}}, "structure": {"cell": {"a": 15.536, "b": 3.796, "c": 6.727}, "sites": [["Dy", "4c", 0.0408, 0.25, 0.2054], ["Dy", "4c", 0.1645, 0.25, 0.7557], ["O", "4c", 0.0307, 0.25, 0.8689], ["S", "4c", 0.3187, 0.25, 0.5454], ["S", "4c", 0.4004, 0.25, 0.0133]], "relaxed_in": "r²SCAN", "starting_structure": "a measured one from the Crystallography Open Database"}, "ground_state": {"method": "r²SCAN", "program": "our DFT code", "energy_above_hull_meV_per_atom": 12, "magnetic_order_without_4f_moments": "none"}, "run_times": {"this_property": ["Our DFT code, r²SCAN single point with density of states (20 atoms, 84 k-points, 540-point k-mesh for the density of states): 47 s on 16 vCPUs (AMD EPYC)."]}}